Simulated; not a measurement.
{"formula": "HfCuZn", "space_group": "Immm", "property": "orbital make-up of the electronic states", "method": {"name": "r²SCAN, with Löwdin's projections of the states", "program": "our DFT code", "known_error": "In our tests on 61 crystals, our DFT code and VASP agreed within 0.05 eV on a centre and 1 point on a share nine times in ten, but another choice of orbitals often changes a share by 10 to 60% of itself, and typically moves a centre by 0.1 eV, or by 0.3 for an early metal's d and 0.7 for a metal's p."}, "notes": ["Our DFT code projects the states on free atoms' orbitals, made orthogonal by Löwdin's method, and our own script averages over energy, so counts and shares are approximate.", "A shell's centre is the mean energy of the middle 80% of its filled states, over all its element's atoms, and its marks are the means around their 10% and 90% points. Its count includes its share of the bonds, so a formally empty shell has one too.", "In our tests against measurement (in arXiv:1505.05245 and arXiv:2007.11150), r²SCAN put the d states of Zn and Cd 1.6 to 3.2 eV too high.", "Energies are from the Fermi level, and states are counted down to −12 eV, or −17 for Hf 5d and Zn 3d. A shell may have gaps between its marks, so its centre is a mean and needn't be a level. Weight in a distant band can pull a mark far out, and the centre too.", "Densities of states are of both spins, and are converged to about 5%, except beside narrow peaks and in dips. Those at the Fermi level are averaged over about 0.1 eV, so beside a steep edge they take in its tail.", "The rest of the states lies in shells that aren't named, such as most elements' outer s, or in no orbital, as between the atoms. Most metals' empty p shells aren't projected on, so their neighbours' counts and shares take in part of that weight.", "These states are calculated without spin–orbit coupling, which would split Hf 5d."], "values": {"filled_shells": {"Hf 5d": {"electrons_per_atom": 3.5, "centre_eV": -2.32, "lower_mark_eV": -5.7, "upper_mark_eV": -0.3}, "Cu 3d": {"electrons_per_atom": 9.7, "centre_eV": -3.42, "lower_mark_eV": -4.2, "upper_mark_eV": -2.6}, "Zn 3d": {"electrons_per_atom": 9.9, "centre_eV": -7.48, "lower_mark_eV": -7.8, "upper_mark_eV": -7.1}}, "states_at_the_fermi_level_per_eV_per_atom": 0.7, "mean_states_per_eV_per_atom_in_ranges_from_the_fermi_level": {"−1.5 to 0 eV": 0.58, "−0.3 to 0 eV": 0.63, "0 to 0.3 eV": 0.77, "0 to 1.5 eV": 0.47}, "shares_at_the_fermi_level_percent": {"Hf 5d": 59, "Cu 3d": 7, "Zn 3d": 1, "the rest": 33}, "states_at_the_fermi_level_per_eV_per_atom_of_its_element": {"Hf 5d": 1.24, "Cu 3d": 0.15, "Zn 3d": 0.02}}, "structure": {"cell": {"a": 4.275, "b": 5.901, "c": 7.439}, "sites": [["Hf", "4g", 0, 0.2533, 0], ["Cu", "4i", 0, 0, 0.3339], ["Zn", "4j", 0.5, 0, 0.168]], "relaxed_in": "r²SCAN", "starting_structure": "a calculated one from the Alexandria database"}, "ground_state": {"method": "r²SCAN", "program": "our DFT code", "energy_above_hull_meV_per_atom": 68, "magnetic_order": "none"}, "notes_on_the_results": {"notes": ["Within 1.5 eV of the Fermi level the density of states, per eV and atom and averaged over about 0.1 eV, is highest (0.78) at +0.20 eV. Within 1.5 eV of the Fermi level it is lowest (0.24) at the upper end of that range.", "The remaining notes are on the crystal's structure and ground state.", "The crystal lies 68 meV per atom above another structure of this formula, one from Alexandria in space group P-62m."]}, "run_times": {"this_property": ["Our DFT code, r²SCAN single point with density of states (6 atoms, 10×10×10 k-mesh, 19×19×19 k-mesh for the density of states): 68 s on 16 vCPUs (Intel Xeon)."]}}